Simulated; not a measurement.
{"formula": "Pd5Si", "space_group": "Cm", "property": "Bader charges", "method": {"name": "r²SCAN, with Bader's analysis of the density", "program": "our DFT code", "known_error": "In our tests on over 100 crystals, our DFT code's and VASP's mean charges of an element differed by 0.01 e in the median, and by about 0.3 e at most, in perchlorates, where our DFT code's match a calculation with all the electrons."}, "notes": ["Sites are numbered by element in the order of the structure's list, and are given only where an element's atoms differ by 0.05 e or more.", "A Bader charge is not an oxidation state: in a salt it's usually smaller, and in an alloy it also counts how the atoms share the space.", "Our own script averages the atoms' charges, and gives any maximum of the density on a bond between two like atoms of a non-metal or metalloid to those atoms.", "Electrons between the atoms, as in an electride, count as an atom's unless the density has a maximum there."], "caution": "The crystal's structure or ground state is in some doubt; see the notes after the results.", "structure": {"cell": {"a": 8.92, "b": 4.21, "c": 5.393, "beta": 120.06}, "sites": [["Pd", "2a", 0, 0, 0], ["Pd", "2a", 0.0621, 0, 0.537], ["Pd", "2a", 0.3315, 0, 0.1029], ["Pd", "2a", 0.4029, 0, 0.6532], ["Pd", "2a", 0.6985, 0, 0.3325], ["Si", "2a", 0.6999, 0, 0.8006]], "relaxed_in": "r²SCAN", "starting_structure": "a calculated one from the Alexandria database"}, "values": {"mean_charges_e": {"Pd": -0.21, "Si": 1.04}, "charges_of_unlike_sites_e": {"Pd1": -0.26, "Pd2": -0.21, "Pd3": -0.18, "Pd4": -0.23, "Pd5": -0.16}, "mean_basin_volumes_Å3": {"Pd": 15.5, "Si": 10.2}}, "ground_state": {"method": "r²SCAN", "program": "our DFT code", "energy_above_hull_meV_per_atom": 63, "magnetic_order": "none"}, "notes_on_the_results": {"notes": ["The remaining notes are on the crystal's structure and ground state.", "Another structure of this formula, one built by analogy with a form of Pd₅Ge, in space group C2/m, lies 54 meV per atom below the crystal."]}, "run_times": {"this_property": ["Our DFT code, r²SCAN single point with Bader charges (6 atoms, 1,080 k-points): 52 s on 4 vCPUs (AMD EPYC)."]}}